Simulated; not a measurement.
{"formula": "NaMg3(HAsO4)2(AsO4)", "space_group": "C2/c", "property": "relaxed structure and formation energy", "method": {"name": "r²SCAN", "program": "dft", "known_error": "On oxides and halides in our tests, it missed measured formation enthalpies by 0.07 eV per atom and volumes by 1% on average. Its competing phases and elements may have used any of our builds. Put on one zero, their energies agreed within 0.13 meV per atom in nine of ten, but about one magnetic run in fifty ended in another state."}, "notes": ["The hull is built from a list of measured and predicted phases of these elements, in the same method. Most of those were relaxed by a learned potential and then loosely by DFT, which in a few left the potential's cell as it was.", "A label such as Mg1 counts that element's sites, in the structure's order.", "Our list of phases has no other structure of this formula, so none was compared.", "The gap in r²SCAN is typically 20 to 30% too narrow, by our tests."], "values": {"formation_energy_eV_per_atom": -1.962, "energy_above_hull_meV_per_atom": 0, "cohesive_energy_eV_per_atom": 4.51, "band_gap_eV": 4.49, "gap_is_direct": false, "least_direct_gap_eV": 4.54, "density_g_per_cm3": 3.72, "volume_Å3_per_atom": 10.93, "magnetic_order": "none", "dimensions_of_bonding": 3, "is_polar": false, "nearest_neighbours_Å": {"H–O": 1.07, "As–O": 1.67, "Mg–O": 2.04, "Na–O": 2.32}, "neighbours": {"Na": "10 O (4 at 2.32 to 2.42 and 6 at 2.92 to 3.10 Å)", "Mg1": "6 O (2 at 2.10, 2 at 2.13 and 2 at 2.15 Å)", "Mg2": "6 O at 2.04 to 2.13 Å [MgO₆ octahedron, angles 77 to 109°]", "H": "2 O at 1.07 and 1.41 Å (168° apart)", "As1 and As2": "4 O at 1.67 to 1.74 Å [AsO₄ tetrahedron, angles 106 to 114°]", "O1 and O5": "1 As at 1.68 to 1.70 Å, 2 Mg at 2.07 to 2.13 Å and 1 Na at 2.92 to 3.07 Å", "O2": "1 H at 1.41 Å, 1 As at 1.69 Å and 1 Mg at 2.05 Å", "O3": "1 H at 1.07 Å, 1 As at 1.74 Å and 1 Mg at 2.15 Å", "O4": "1 As at 1.67 Å, 1 Mg at 2.04 Å and 2 Na at 2.32 and 2.42 Å", "O6": "1 As at 1.67 Å and 2 Mg at 2.08 Å"}, "shortest_distances_of_other_pairs_Å": {"Mg–Mg": 3.1, "Na–Mg": 3.21, "Na–As": 3.27, "Na–Na": 3.44}, "lowest_mixture_of_other_formulas": [{"formula": "NaMg4(AsO4)3", "space_group": "I-42d", "share_of_atoms": 0.571, "formation_energy_eV_per_atom": -2.22, "structure_is_from": "the Materials Project"}, {"formula": "MgHAsO4·H2O", "space_group": "P2_1", "share_of_atoms": 0.191, "formation_energy_eV_per_atom": -1.617, "structure_is_by_analogy": true}, {"formula": "NaH2AsO4", "space_group": "P2_1/c", "share_of_atoms": 0.152, "formation_energy_eV_per_atom": -1.429, "structure_is_from": "OQMD"}, {"formula": "MgAs2O6", "space_group": "P-31m", "share_of_atoms": 0.086, "formation_energy_eV_per_atom": -1.771, "structure_is_by_analogy": true}], "energy_above_that_mixture_meV_per_atom": -16}, "structure": {"cell": {"a": 11.958, "b": 12.318, "c": 6.752, "beta": 112.6}, "sites": [["Na", "4e", 0, 0.0275, 0.25], ["Mg", "4e", 0, 0.7233, 0.25], ["Mg", "8f", 0.2079, 0.1609, 0.6184], ["H", "8f", 0.1131, 0.5082, 0.305], ["As", "4e", 0, 0.3134, 0.25], ["As", "8f", 0.218, 0.1149, 0.1113], ["O", "8f", 0.0346, 0.2351, 0.4733], ["O", "8f", 0.1172, 0.3958, 0.2714], ["O", "8f", 0.1292, 0.4071, 0.8343], ["O", "8f", 0.1477, 0.0045, 0.5917], ["O", "8f", 0.155, 0.1789, 0.8744], ["O", "8f", 0.2124, 0.1862, 0.3175]], "relaxed_in": "r²SCAN", "before_relaxation": {"source": "a calculated one from the Materials Cloud three-dimensional crystals database, as copied in the data set Massive Atomic Diversity", "space_group": "C2/c", "cell": {"a": 12.001, "b": 12.357, "c": 6.807, "beta": 112.6}, "sites": [["Na", "4e", 0, 0.0017, 0.25], ["Mg", "4e", 0, 0.7173, 0.25], ["Mg", "8f", 0.2052, 0.1604, 0.6158], ["H", "8f", 0.1131, 0.4953, 0.3003], ["As", "4e", 0, 0.3126, 0.25], ["As", "8f", 0.2197, 0.1162, 0.113], ["O", "8f", 0.0346, 0.2368, 0.4782], ["O", "8f", 0.119, 0.3988, 0.2716], ["O", "8f", 0.1274, 0.409, 0.8322], ["O", "8f", 0.1464, 0.0049, 0.5931], ["O", "8f", 0.1523, 0.1797, 0.8701], ["O", "8f", 0.2099, 0.1903, 0.3185]]}}, "notes_on_the_results": {"notes": ["DFT reaches this structure both by itself and after a learned potential has taken the relaxation's first steps. No distortion of lower symmetry was looked for, except any that an order of spins or orbitals brings, so the crystal may be unstable against one.", "Through its 10 O, Na shares faces with 2 Mg, edges with 2 Na, 3 Mg and 5 As, and corners with 4 Mg. Through its 6 O, Mg1 shares edges with 1 Na and 2 Mg, and corners with 2 Na and 6 As. Through its 6 O, Mg2 shares a face with 1 Na, edges with 1 Na and 2 Mg, and corners with 1 Na and 6 As. Through its 4 O, As1 shares an edge with 1 Na, and corners with 6 Mg. Through its 4 O, As2 shares edges with 2 Na, and corners with 6 Mg.", "The formation energy is relative to bcc Na, hcp Mg, H₂ molecules, black As (not its usual form) and O₂ molecules.", "No moments survive from a start with parallel spins.", "The band gap is indirect, from the zone-boundary point k = (0, 1, 0) to Γ. The least direct gap lies at Γ. Here k is in the reciprocal axes of the conventional cell."]}, "run_times": {"relaxation_and_ground_state": ["The learned potential PET-MAD, first guess at the structure, which DFT may not use (42 atoms): 24 s on 4 vCPUs (Intel Xeon).", "r²SCAN single point, 3 runs (42 atoms): from 11 s (24 k-points, spin-polarised) to 17 s (90 k-points) on 16 vCPUs (AMD EPYC), summing to 43 s.", "r²SCAN relaxation, 2 runs (42 atoms): 15 s (24 k-points, 5 steps) and 16 s (18 k-points, 9 steps) on 16 vCPUs (AMD EPYC).", "r²SCAN single point with band energies, 2 runs (42 atoms, 24 k-points): 10 s (bands at 19 k-points) and 22 s (bands at 68 k-points) on 16 vCPUs (AMD EPYC).", "Together these used 30 vCPU-minutes."]}}